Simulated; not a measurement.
{"formula": "C14H12MnN2O4S", "space_group": "P-1", "property": "Bader charges", "method": {"name": "r²SCAN+rVV10, with Bader's analysis of the density", "program": "our DFT code", "known_error": "In our tests on over 100 crystals, our DFT code's and VASP's mean charges of an element differed by 0.01 e in the median, and by about 0.3 e at most, in perchlorates, where our DFT code's match a calculation with all the electrons."}, "notes": ["Sites are numbered by element in the order of the structure's list, and are given only where an element's atoms differ by 0.05 e or more.", "A Bader charge is not an oxidation state: in a salt it's usually smaller, and in an alloy it also counts how the atoms share the space.", "Our own script averages the atoms' charges, and gives any maximum of the density on a bond between two like atoms of a non-metal or metalloid to those atoms.", "The remaining notes are on the crystal's structure and ground state.", "Without a U, the gap in r²SCAN+rVV10 of a compound with moments on an open d shell can be several times too narrow.", "r²SCAN+rVV10 can choose the wrong magnetic order, or give one to a crystal that really has none."], "values": {"mean_charges_e": {"N": -1.34, "H": 0.08, "Mn": 1.57, "C": 0.38, "O": -1.29, "S": 0.02}, "charges_of_unlike_sites_e": {"H1": 0.08, "H2": 0.09, "H3": 0.08, "H4": 0.12, "H5": 0.05, "H6": 0.1, "H7": 0.06, "H8": 0.05, "H9": 0.1, "H10": 0.07, "H11": 0.1, "H12": 0.1, "C1": -0.05, "C2": 0.56, "C3": -0.03, "C4": 1.75, "C5": -0.02, "C6": 0.53, "C7": 0.54, "C8": 1.76, "C9": -0.12, "C10": 0.56, "C11": -0.02, "C12": -0.13, "C13": -0.03, "C14": -0.04}, "mean_basin_volumes_Å3": {"N": 12.9, "H": 5.8, "Mn": 10.8, "C": 9.3, "O": 15.3, "S": 26.3}}, "structure": {"cell": {"a": 7.804, "b": 8.997, "c": 10.309, "alpha": 73.81, "beta": 73.18, "gamma": 80.04}, "sites": [["N", "2i", 0.1256, 0.347, 0.1791], ["N", "2i", 0.2416, 0.6242, 0.1007], ["H", "2i", 0.0216, 0.1674, 0.3398], ["H", "2i", 0.0309, -0.005, 0.1842], ["H", "2i", 0.1272, 0.1055, 0.9234], ["H", "2i", 0.2314, 0.3658, 0.8339], ["H", "2i", 0.2543, 0.0018, 0.6981], ["H", "2i", 0.2911, 0.8092, 0.1589], ["H", "2i", 0.3643, 0.0474, 0.5158], ["H", "2i", 0.3492, 0.7812, 0.5865], ["H", "2i", 0.395, 0.5436, 0.7847], ["H", "2i", 0.4794, 0.9279, 0.9214], ["H", "2i", 0.4632, 0.2117, 0.2674], ["H", "2i", 0.4768, 0.3652, 0.4529], ["Mn", "2i", 0.0919, 0.5102, 0.3213], ["C", "2i", 0.0714, 0.1118, 0.1399], ["C", "2i", 0.0686, 0.2058, 0.2271], ["C", "2i", 0.128, 0.1715, -0.0035], ["C", "2i", 0.1666, 0.2283, 0.5825], ["C", "2i", 0.187, 0.3185, 0.9455], ["C", "2i", 0.1891, 0.4014, 0.0407], ["C", "2i", 0.2676, 0.5507, -0.0015], ["C", "2i", 0.2806, 0.6201, 0.4965], ["C", "2i", 0.3094, 0.0937, 0.6084], ["C", "2i", 0.3151, 0.7566, 0.0718], ["C", "2i", 0.3716, 0.6076, 0.8639], ["C", "2i", 0.4163, 0.7148, 0.5086], ["C", "2i", 0.4196, 0.8213, 0.9403], ["C", "2i", 0.4496, 0.7444, 0.835], ["O", "2i", 0.0517, 0.2606, 0.6875], ["O", "2i", 0.1763, 0.5593, 0.6102], ["O", "2i", 0.178, 0.2991, 0.4567], ["O", "2i", 0.2847, 0.6077, 0.3772], ["S", "2i", 0.4865, 0.1571, 0.6566]], "relaxed_in": "r²SCAN+rVV10", "starting_structure": "a measured one from the Crystallography Open Database"}, "ground_state": {"method": "r²SCAN+rVV10", "program": "our DFT code", "energy_above_hull_meV_per_atom": 197, "magnetic_order": "antiferromagnetic"}, "notes_on_the_results": {"notes": ["The basins leave out 2% of the cell, where the density is under 0.001 electrons per bohr³.", "The remaining notes are on the crystal's structure and ground state.", "Its volume ends 5% smaller than in the measured structure from which it began. The calculation leaves out thermal and zero-point expansion."]}, "run_times": {"this_property": ["Our DFT code, r²SCAN+rVV10 single point with Bader charges (68 atoms, 75 k-points, spin-polarised): 3.9 min on 16 vCPUs (AMD EPYC)."]}}